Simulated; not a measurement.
{"material": "amorphous SiO₂/largely crystalline HfO₂ with an oxide layer of 50% B and 50% Lu", "family": "dipole layers between amorphous silica and largely crystalline hafnia", "design": {"dopant": "B", "codopant": "Lu", "share": 50}, "added_cations_1e14_per_cm2": {"B": 3.63, "Lu": 3.63}, "method": "Learned potentials made this structure. NEP89 quenched the two films, and PET-MAD relaxed them, and then, with every mass set to 25 u, melted the middle of the stack at 5000 K, held it at 3200 K for 4.5 ps, cooled it to 1400 K in 9 ps and then to 100 K, and relaxed it. r²SCAN at 500 eV (PAW, Γ point, dipole correction) then relaxed it for up to 12 steps, towards 0.12 eV/Å. Atoms tagged 0 stayed where the potentials put them, and those tagged 2 moved as one body. The undoped stacks' and crystalline oxides' values were calculated beforehand in the DFT code, with the same PAW files. A threshold shift is the vacuum step of a blank, which is the same stack with a layer of HfO₂, less this stack's.", "check_against_measurements": "This method missed its check: for six elements, differences between mean shifts were 0.32 V off, where 0.25 was allowed and predicting no change gives 0.44. That supports a large change's direction, and not its size. The other quantities are unchecked. No measured shift was compared for B. No measured shift was compared for Lu.", "limits": "There is no silicon channel, gate metal or fixed charge, and the layer was put at the interface by hand. The potentials have no explicit long-range electrostatics. PET-MAD's energies favour large dipoles more than r²SCAN's do, so it probably exaggerates differences between layers. The slab's free faces can set its gap. The melt's height is fixed by an assumed volume for each oxide, which the added thickness mostly repeats.", "note": "This is one small glass. Its step scatters from glass to glass by 0.6 to 1.2 V, depending on the layer, so only the mean of many is a prediction. A state's shares are as the DFT code divides it among the atoms, and another division would give other shares.", "zero_of_the_shifts": "The blank only adds HfO₂ to HfO₂, which should shift nothing, yet its vacuum step lies 0.26 ± 0.05 V from that of the stack with no layer, for an unknown cause. So the zero of these shifts is unsure by about that much, and those from the blank were mostly more negative than the measured ones. This layer's mean shift is negative from the blank and positive from the stack with no layer, so the calculation doesn't show which way it moves a threshold.", "threshold_shift_of_all_cells_V": {"mean": -0.141, "standard_error": 0.079, "cells": 125, "mean_from_the_stack_with_no_layer": 0.133}, "r2SCAN": {"vacuum_step_hafnia_less_silica_eV": -1.578, "slab_gap_eV": 4.329, "highest_filled_state_shares": {"O": 0.93, "Si": 0.03, "Hf": 0.01, "Lu": 0.04, "B": 0.0}, "lowest_empty_state_shares": {"O": 0.41, "Si": 0.0, "Hf": 0.57, "Lu": 0.01, "B": 0.01}, "threshold_shift_V": -0.263, "largest_force_left_eV_per_angstrom": 0.121, "dopants": {"B": {"effective_coordination_number": 2.96, "oxygen_bond_angstrom": 1.371, "share_of_its_oxygens_on_Si": 0.33, "share_of_its_oxygens_on_Hf": 0.83}, "Lu": {"effective_coordination_number": 4.93, "oxygen_bond_angstrom": 2.19, "share_of_its_oxygens_on_Si": 0.65, "share_of_its_oxygens_on_Hf": 0.65}}, "Si_O_Si_bridges": 38, "oxygens_on_one_Si": 20, "O_O_bonds": 0}, "structure_from_the_learned_potentials": {"cell_angstrom": [10.5, 10.5, 29.0], "elements": "O Si O Si O O Si Si O Si O Si O O O O Si O O O O Si Si O O O Si O O O O O Si O O O O Si O O O O Si O O Si Si Si O O O Si O O Si O O O O O O Si Si O O O O O Si Si Si Si O Hf O O Hf O O O Hf Hf O O O Hf O Hf O Hf O O Hf O O O O Hf O O O O O Hf Hf O O Hf Hf O O Hf Hf O Hf O O Hf O O O O O O O O Hf O Hf O Hf O O O O O O Hf O O O Hf Hf Hf Lu O O O O O O B O Lu O O Lu O B O Lu O B B", "tags": "00111000011111000101011110011001010101110110101111110011011000000000001111222222211212111121222212111111212122222222212111122221112212121111211111111111111111111111", "positions_angstrom": [[10.264, 2.8, 5.483], [2.263, 7.018, 7.027], [1.906, 5.665, 10.961], [6.457, 9.059, 12.137], [3.789, 10.219, 10.23], [3.798, 2.827, 8.272], [10.419, 5.594, 7.522], [8.931, 3.667, 5.991], [3.517, 6.931, 6.024], [2.772, 0.608, 11.21], [5.401, 1.726, 10.0], [4.107, 2.722, 9.874], [0.058, 3.331, 12.196], [2.774, 2.088, 10.524], [2.628, 7.058, 8.607], [5.298, 7.05, 7.848], [6.586, 6.3, 8.44], [7.275, 10.019, 13.151], [7.691, 7.498, 8.505], [9.052, 6.657, 10.562], [1.378, 5.684, 6.844], [8.872, 10.453, 13.231], [5.675, 0.452, 16.424], [9.127, 2.547, 10.03], [1.236, 0.079, 11.028], [4.754, 1.205, 6.331], [3.985, 2.627, 6.668], [6.347, 9.825, 10.746], [9.679, 9.154, 13.597], [5.816, 10.239, 8.301], [1.142, 0.468, 6.113], [3.358, 0.654, 12.688], [9.658, 3.0, 8.553], [1.784, 0.688, 17.713], [2.437, 2.69, 6.119], [3.011, 3.899, 13.203], [10.167, 6.987, 8.299], [7.607, 6.3, 11.176], [5.266, 5.496, 12.928], [1.879, 1.27, 15.101], [7.506, 3.908, 5.205], [1.272, 8.109, 10.517], [5.313, 0.114, 9.809], [3.308, 9.922, 7.423], [9.366, 0.782, 11.925], [5.055, 7.336, 6.261], [0.635, 9.486, 9.998], [9.106, 7.65, 9.291], [6.564, 5.828, 10.006], [8.11, 2.738, 12.766], [9.528, 9.132, 9.813], [4.444, 4.16, 12.474], [1.452, 8.335, 6.519], [1.031, 9.946, 8.519], [2.405, 6.996, 10.228], [4.447, 3.994, 10.838], [5.306, 8.948, 6.037], [0.228, 2.658, 16.837], [7.178, 7.642, 11.973], [5.923, 6.235, 5.395], [10.247, 4.506, 8.705], [1.723, 9.815, 7.098], [6.281, 4.722, 5.966], [6.855, 5.044, 7.456], [4.933, 3.802, 6.038], [8.547, 2.899, 7.374], [9.44, 5.187, 6.301], [0.447, 2.175, 7.968], [0.943, 2.064, 6.398], [4.836, 10.209, 6.995], [1.673, 1.888, 16.528], [9.394, 2.398, 11.642], [7.589, 6.172, 14.892], [7.681, 9.357, 18.15], [0.528, 6.304, 23.731], [0.523, 8.746, 23.793], [9.278, 2.358, 23.37], [2.274, 6.353, 21.773], [4.024, 6.303, 23.73], [2.275, 1.106, 21.789], [2.274, 7.599, 23.362], [3.764, 3.903, 18.227], [4.741, 10.139, 15.333], [9.275, 9.078, 21.98], [5.339, 5.048, 17.953], [5.777, 2.358, 23.371], [3.989, 10.454, 20.22], [5.712, 0.965, 19.693], [8.94, 1.164, 14.423], [2.477, 6.583, 19.721], [5.772, 6.357, 21.772], [3.815, 7.496, 10.957], [0.527, 4.94, 22.255], [2.275, 3.824, 21.973], [7.526, 8.746, 23.795], [0.526, 3.502, 23.789], [7.296, 10.206, 19.97], [9.275, 7.602, 23.363], [6.868, 2.631, 19.363], [1.448, 7.831, 18.611], [7.234, 7.356, 19.035], [8.916, 3.403, 18.567], [4.169, 2.192, 19.098], [9.15, 6.582, 19.5], [4.025, 10.192, 22.271], [0.865, 10.343, 20.052], [9.278, 6.354, 21.776], [0.367, 4.105, 18.416], [7.527, 10.194, 22.273], [5.777, 3.828, 21.976], [7.527, 1.06, 23.748], [2.276, 2.355, 23.371], [0.525, 10.192, 22.272], [9.279, 3.824, 21.971], [7.529, 4.94, 22.252], [0.529, 1.058, 23.747], [4.024, 8.744, 23.791], [0.432, 9.571, 18.222], [4.027, 1.058, 23.746], [2.147, 5.347, 18.004], [3.886, 4.986, 20.106], [9.962, 5.892, 17.772], [1.713, 3.002, 19.33], [5.777, 9.082, 21.983], [7.529, 3.503, 23.786], [5.776, 1.11, 21.789], [5.775, 7.6, 23.362], [7.745, 7.983, 16.387], [4.16, 8.27, 14.863], [0.121, 8.438, 16.444], [4.025, 4.94, 22.254], [2.274, 9.078, 21.98], [4.18, 7.5, 19.476], [9.276, 1.104, 21.79], [9.408, 8.47, 19.069], [7.524, 6.305, 23.726], [2.782, 3.076, 16.681], [2.402, 1.146, 19.712], [0.4, 5.368, 20.105], [5.232, 1.956, 16.159], [4.025, 3.501, 23.787], [6.893, 4.558, 13.72], [1.248, 6.798, 16.628], [5.65, 6.226, 19.515], [3.795, 1.812, 14.376], [7.627, 4.888, 19.972], [7.932, 3.195, 15.053], [4.99, 8.639, 12.766], [2.889, 7.695, 16.163], [0.535, 6.156, 14.825], [5.418, 3.091, 13.306], [8.34, 2.348, 14.066], [3.1, 7.465, 13.285], [9.416, 7.602, 14.894], [7.958, 5.166, 12.239], [7.297, 0.24, 16.38], [1.247, 4.941, 12.754], [9.276, 0.158, 17.841], [6.936, 7.111, 15.698], [5.594, 10.303, 17.964], [8.657, 1.898, 16.786], [5.597, 7.221, 15.622], [7.776, 3.611, 19.333], [3.924, 7.796, 12.265]]}, "structure_after_r2SCAN": {"cell_angstrom": [10.5, 10.5, 29.0], "elements": "O Si O Si O O Si Si O Si O Si O O O O Si O O O O Si Si O O O Si O O O O O Si O O O O Si O O O O Si O O Si Si Si O O O Si O O Si O O O O O O Si Si O O O O O Si Si Si Si O Hf O O Hf O O O Hf Hf O O O Hf O Hf O Hf O O Hf O O O O Hf O O O O O Hf Hf O O Hf Hf O O Hf Hf O Hf O O Hf O O O O O O O O Hf O Hf O Hf O O O O O O Hf O O O Hf Hf Hf Lu O O O O O O B O Lu O O Lu O B O Lu O B B", "tags": "00111000011111000101011110011001010101110110101111110011011000000000001111222222211212111121222212111111212122222222212111122221112212121111211111111111111111111111", "positions_angstrom": [[10.264, 2.8, 5.483], [2.263, 7.018, 7.027], [1.8, 5.562, 10.817], [6.3, 8.898, 12.133], [3.679, 10.107, 10.138], [3.798, 2.827, 8.272], [10.419, 5.594, 7.522], [8.931, 3.667, 5.991], [3.517, 6.931, 6.024], [2.671, 0.516, 11.099], [5.303, 1.606, 10.069], [4.036, 2.628, 9.859], [-0.06, 3.1, 12.163], [2.666, 1.992, 10.42], [2.628, 7.058, 8.607], [5.298, 7.05, 7.848], [6.586, 6.3, 8.44], [7.099, 9.901, 13.101], [7.691, 7.498, 8.505], [8.998, 6.625, 10.581], [1.378, 5.684, 6.844], [8.71, 10.279, 13.114], [5.18, 0.245, 16.267], [9.051, 2.5, 9.979], [1.124, 0.031, 11.018], [4.754, 1.205, 6.331], [3.985, 2.627, 6.668], [6.192, 9.592, 10.707], [9.506, 8.953, 13.394], [5.816, 10.239, 8.301], [1.142, 0.468, 6.113], [3.278, 0.539, 12.558], [9.658, 3.0, 8.553], [1.329, 0.145, 17.328], [2.437, 2.69, 6.119], [2.789, 3.771, 13.151], [10.167, 6.987, 8.299], [7.559, 6.214, 11.188], [5.109, 5.308, 12.901], [1.419, 0.774, 14.699], [7.506, 3.908, 5.205], [1.242, 8.062, 10.508], [5.225, 0.002, 9.799], [3.308, 9.922, 7.423], [9.166, 0.618, 11.802], [5.055, 7.336, 6.261], [0.594, 9.43, 9.971], [9.092, 7.614, 9.298], [6.53, 5.801, 9.996], [7.959, 2.581, 12.689], [9.498, 9.093, 9.8], [4.247, 4.002, 12.46], [1.452, 8.335, 6.519], [1.031, 9.946, 8.519], [2.341, 6.92, 10.189], [4.325, 3.893, 10.831], [5.306, 8.948, 6.037], [-0.262, 2.107, 16.509], [7.108, 7.503, 12.077], [5.923, 6.235, 5.395], [10.247, 4.506, 8.705], [1.723, 9.815, 7.098], [6.281, 4.722, 5.966], [6.855, 5.044, 7.456], [4.933, 3.802, 6.038], [8.547, 2.899, 7.374], [9.44, 5.187, 6.301], [0.447, 2.175, 7.968], [0.943, 2.064, 6.398], [4.836, 10.209, 6.995], [1.142, 1.326, 16.142], [9.256, 2.23, 11.576], [7.2, 5.851, 14.823], [7.244, 8.853, 17.854], [0.074, 5.728, 23.331], [0.069, 8.17, 23.393], [8.823, 1.782, 22.97], [1.82, 5.777, 21.372], [3.569, 5.727, 23.329], [1.821, 0.53, 21.388], [1.82, 7.023, 22.961], [3.487, 3.266, 17.726], [4.203, 10.093, 15.137], [8.82, 8.502, 21.579], [4.95, 4.551, 17.507], [5.323, 1.782, 22.97], [3.55, 9.909, 19.813], [5.266, 0.468, 19.353], [8.758, 0.95, 14.32], [2.064, 6.004, 19.322], [5.317, 5.781, 21.372], [3.78, 7.342, 10.897], [0.073, 4.364, 21.854], [1.821, 3.248, 21.573], [7.072, 8.17, 23.394], [0.071, 2.926, 23.389], [6.838, 9.681, 19.663], [8.82, 7.026, 22.963], [6.569, 2.053, 18.792], [0.991, 7.301, 18.294], [6.804, 6.814, 18.585], [8.602, 3.042, 18.316], [3.734, 1.756, 18.96], [8.734, 6.011, 19.066], [3.571, 9.616, 21.87], [0.408, 9.817, 19.694], [8.824, 5.778, 21.376], [0.065, 3.616, 17.971], [7.072, 9.618, 21.873], [5.322, 3.252, 21.575], [7.072, 0.484, 23.347], [1.821, 1.779, 22.971], [0.071, 9.616, 21.871], [8.825, 3.248, 21.571], [7.074, 4.364, 21.852], [0.074, 0.482, 23.347], [3.569, 8.168, 23.391], [-0.032, 9.048, 17.887], [3.572, 0.482, 23.346], [1.805, 4.836, 17.562], [3.495, 4.43, 19.676], [9.604, 5.426, 17.341], [1.256, 2.442, 18.948], [5.322, 8.506, 21.583], [7.074, 2.927, 23.385], [5.322, 0.534, 21.388], [5.32, 7.024, 22.961], [7.433, 7.806, 16.019], [3.773, 8.135, 14.765], [-0.27, 7.991, 16.1], [3.571, 4.364, 21.854], [1.82, 8.502, 21.58], [3.741, 6.958, 19.067], [8.822, 0.528, 21.39], [8.958, 7.92, 18.728], [7.069, 5.729, 23.325], [2.215, 2.571, 16.286], [1.955, 0.614, 19.344], [-0.001, 4.833, 19.692], [4.666, 1.779, 16.363], [3.57, 2.925, 23.387], [6.713, 4.291, 13.603], [0.881, 6.376, 16.289], [5.207, 5.693, 19.099], [3.341, 1.676, 14.258], [7.108, 4.346, 19.599], [7.609, 2.899, 14.974], [4.842, 8.466, 12.757], [2.496, 7.39, 15.955], [0.208, 5.847, 14.436], [5.163, 2.881, 13.28], [8.132, 2.119, 13.986], [2.888, 7.315, 13.14], [9.048, 7.29, 14.493], [7.89, 5.06, 12.235], [6.756, 0.076, 16.041], [1.028, 4.815, 12.574], [8.8, -0.367, 17.517], [6.567, 6.888, 15.479], [5.151, 9.824, 17.647], [8.153, 1.507, 16.693], [5.24, 7.088, 15.472], [7.387, 3.12, 18.95], [3.809, 7.64, 12.2]]}, "run_times": ["melt and quench of 2 cells with the learned potential PET-MAD, 64 runs (164 atoms): 3,859 to 5,714 s each on 4 vCPUs (AMD EPYC, Intel Xeon).", "r²SCAN relaxation, 127 runs (164 atoms): 118 to 786 s each on 16 vCPUs (AMD EPYC, Intel Xeon).", "HSE06 single point, 4 runs (164 atoms): 453 to 815 s each on 16 vCPUs (AMD EPYC, Intel Xeon)."]}